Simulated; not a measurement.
{"material": "amorphous SiO₂/largely crystalline HfO₂ with an oxide layer of 75% Zr and 25% Ta", "family": "dipole layers between amorphous silica and largely crystalline hafnia", "design": {"dopant": "Zr", "codopant": "Ta", "share": 25}, "added_cations_1e14_per_cm2": {"Ta": 1.81, "Zr": 5.44}, "method": "Learned potentials made this structure. NEP89 quenched the two films, and PET-MAD relaxed them, and then, with every mass set to 25 u, melted the middle of the stack at 5000 K, held it at 3200 K for 4.5 ps, cooled it to 1400 K in 9 ps and then to 100 K, and relaxed it. r²SCAN at 500 eV (PAW, Γ point, dipole correction) then relaxed it for up to 12 steps, towards 0.12 eV/Å. Atoms tagged 0 stayed where the potentials put them, and those tagged 2 moved as one body. The undoped stacks' and crystalline oxides' values were calculated beforehand in the DFT code, with the same PAW files. A threshold shift is the vacuum step of a blank, which is the same stack with a layer of HfO₂, less this stack's.", "check_against_measurements": "This method missed its check: for six elements, differences between mean shifts were 0.32 V off, where 0.25 was allowed and predicting no change gives 0.44. That supports a large change's direction, and not its size. The other quantities are unchecked. No measured shift was compared for Zr.", "limits": "There is no silicon channel, gate metal or fixed charge, and the layer was put at the interface by hand. The potentials have no explicit long-range electrostatics. PET-MAD's energies favour large dipoles more than r²SCAN's do, so it probably exaggerates differences between layers. The slab's free faces can set its gap. The melt's height is fixed by an assumed volume for each oxide, which the added thickness mostly repeats.", "note": "This is one small glass. Its step scatters from glass to glass by 0.6 to 1.2 V, depending on the layer, so only the mean of many is a prediction. A state's shares are as the DFT code divides it among the atoms, and another division would give other shares.", "zero_of_the_shifts": "The blank only adds HfO₂ to HfO₂, which should shift nothing, yet its vacuum step lies 0.26 ± 0.05 V from that of the stack with no layer, for an unknown cause. So the zero of these shifts is unsure by about that much, and those from the blank were mostly more negative than the measured ones. This layer's mean shift is negative from the blank and positive from the stack with no layer, so the calculation doesn't show which way it moves a threshold.", "threshold_shift_of_all_cells_V": {"mean": -0.126, "standard_error": 0.059, "cells": 127, "mean_from_the_stack_with_no_layer": 0.139}, "r2SCAN": {"vacuum_step_hafnia_less_silica_eV": -1.602, "slab_gap_eV": 4.315, "highest_filled_state_shares": {"O": 0.96, "Si": 0.0, "Hf": 0.04, "Zr": 0.0, "Ta": 0.0}, "lowest_empty_state_shares": {"O": 0.36, "Si": 0.0, "Hf": 0.06, "Zr": 0.21, "Ta": 0.37}, "threshold_shift_V": 0.868, "largest_force_left_eV_per_angstrom": 0.069, "dopants": {"Ta": {"effective_coordination_number": 4.78, "oxygen_bond_angstrom": 1.922, "share_of_its_oxygens_on_Si": 0.2, "share_of_its_oxygens_on_Hf": 0.4}, "Zr": {"effective_coordination_number": 5.32, "oxygen_bond_angstrom": 2.083, "share_of_its_oxygens_on_Si": 0.23, "share_of_its_oxygens_on_Hf": 0.58}}, "Si_O_Si_bridges": 44, "oxygens_on_one_Si": 8, "O_O_bonds": 0}, "structure_from_the_learned_potentials": {"cell_angstrom": [10.5, 10.5, 30.0], "elements": "O O Si O O O O O O O Si O O O Si Si O O Si Si O O Si Si O O Si O Si Si O Si Si Si Si Si O Si Si O Si O Si O O O O O Si O O O O O O Si O O O O O O O Si O O Si O O O O O O Hf Hf Hf O O O Hf O O O O O Hf O O O Hf Hf Hf O O O Hf O O O O O Hf O O O O O O O Hf O O O O Hf O Hf O O Hf Hf O O O Hf O O O O O Hf O Hf Hf Hf Hf O Hf O O O Hf O Hf O Zr O O O Zr O Zr O O O O O O O Zr O O Zr Zr O Ta Ta O O", "tags": "1010001011010010111101101000001110001111111110101111000010000010000101112211222121112211111212222121121221212212111112122111222222211112111222211111111111111111111111111", "positions_angstrom": [[8.408, 8.844, 10.283], [10.096, 2.97, 6.382], [1.036, 9.739, 11.528], [10.276, 7.886, 8.505], [8.275, 9.634, 7.862], [0.673, 5.413, 7.623], [8.158, 4.546, 10.775], [6.567, 9.819, 5.717], [1.165, 6.65, 10.097], [0.793, 0.621, 12.314], [7.968, 6.648, 6.731], [6.623, 0.628, 14.521], [10.433, 0.871, 7.926], [6.603, 4.826, 8.723], [6.209, 7.486, 12.11], [10.237, 1.318, 6.372], [3.665, 4.414, 13.375], [9.25, 1.402, 13.938], [8.088, 0.254, 13.95], [1.496, 5.568, 11.202], [8.426, 7.992, 5.875], [3.545, 2.628, 11.502], [4.022, 4.148, 11.813], [3.906, 7.888, 8.281], [4.092, 0.332, 10.521], [9.047, 0.356, 5.747], [1.273, 0.52, 8.757], [5.052, 3.951, 6.901], [8.095, 9.594, 6.249], [8.754, 8.41, 8.813], [5.541, 4.251, 11.238], [3.985, 9.316, 11.062], [3.492, 1.782, 10.144], [2.573, 0.771, 6.217], [4.541, 2.48, 7.352], [5.128, 10.182, 6.382], [10.329, 8.748, 12.006], [10.377, 1.872, 12.823], [8.71, 8.887, 11.856], [5.474, 6.74, 13.333], [6.663, 5.052, 10.35], [7.101, 4.054, 16.885], [1.192, 6.664, 14.165], [3.033, 5.126, 10.968], [1.296, 6.208, 12.649], [2.347, 10.496, 7.653], [8.423, 9.374, 14.841], [4.578, 6.407, 8.132], [9.542, 3.734, 10.458], [0.407, 4.426, 10.956], [6.346, 6.597, 10.757], [9.593, 2.428, 11.46], [7.896, 7.128, 8.3], [5.435, 1.147, 7.064], [3.135, 2.264, 6.556], [9.962, 4.317, 7.344], [8.137, 10.294, 12.393], [4.354, 2.448, 8.958], [2.32, 7.533, 8.042], [6.473, 6.124, 6.374], [8.878, 5.3, 6.621], [1.109, 0.936, 5.536], [4.023, 8.362, 9.785], [0.96, 6.769, 8.517], [9.624, 3.639, 8.791], [4.681, 8.892, 7.267], [5.628, 5.337, 7.524], [1.962, 1.743, 9.573], [3.78, 10.468, 5.458], [7.761, 7.769, 12.539], [0.924, 2.842, 13.614], [0.926, 9.942, 9.914], [5.812, 5.633, 22.532], [7.067, 2.131, 24.113], [8.466, 3.77, 18.452], [6.044, 2.155, 20.317], [8.535, 5.635, 22.718], [5.813, 2.132, 22.531], [5.775, 0.382, 24.488], [3.415, 7.376, 19.157], [5.773, 7.388, 24.487], [1.915, 0.589, 20.113], [10.018, 5.762, 18.884], [7.234, 3.886, 20.353], [0.52, 3.884, 24.479], [9.651, 7.384, 23.006], [2.156, 5.705, 18.827], [9.936, 9.12, 19.058], [7.199, 0.376, 20.559], [3.596, 0.236, 19.001], [8.663, 0.418, 19.051], [7.069, 9.13, 24.113], [0.823, 7.457, 16.836], [3.287, 2.134, 22.727], [5.815, 9.129, 22.53], [9.65, 3.884, 23.005], [0.521, 0.383, 24.48], [7.24, 7.361, 20.682], [8.537, 9.133, 22.719], [4.689, 3.945, 20.815], [6.27, 7.256, 16.207], [4.399, 7.386, 23.017], [8.78, 10.348, 17.087], [8.216, 7.382, 24.536], [2.962, 3.884, 24.539], [4.688, 0.382, 20.837], [5.774, 3.886, 24.488], [1.944, 3.617, 20.143], [8.214, 3.884, 24.532], [1.812, 9.132, 24.113], [10.015, 3.944, 20.91], [0.52, 7.383, 24.48], [7.363, 2.039, 18.694], [9.855, 2.13, 18.874], [4.842, 0.56, 15.526], [4.68, 5.177, 15.882], [0.552, 2.174, 20.457], [0.563, 5.628, 22.523], [7.368, 5.83, 18.67], [1.813, 5.631, 24.112], [7.068, 5.634, 24.113], [1.948, 7.437, 20.624], [5.885, 0.206, 17.165], [4.445, 2.151, 18.877], [9.65, 0.384, 23.007], [3.285, 9.136, 22.727], [2.961, 0.384, 24.542], [3.285, 5.635, 22.726], [0.56, 2.132, 22.525], [8.216, 0.382, 24.534], [4.401, 0.384, 23.018], [9.939, 0.39, 20.875], [8.714, 7.415, 19.203], [0.865, 9.197, 20.381], [6.112, 9.125, 20.466], [4.401, 3.886, 23.016], [3.615, 7.361, 17.087], [6.12, 5.574, 20.465], [4.672, 7.225, 20.822], [0.562, 9.129, 22.525], [8.533, 2.133, 22.719], [1.814, 2.133, 24.111], [2.959, 7.384, 24.54], [0.768, 5.646, 20.454], [4.363, 9.161, 15.188], [2.483, 8.942, 16.471], [9.832, 4.12, 17.011], [0.796, 9.866, 15.817], [2.225, 9.037, 18.676], [7.139, 9.27, 16.724], [8.701, 7.675, 17.076], [4.459, 7.047, 14.982], [5.295, 8.848, 11.905], [2.475, 7.58, 14.586], [2.371, 3.793, 17.016], [9.953, 7.323, 20.896], [2.543, 9.175, 11.841], [4.849, 5.48, 18.683], [1.321, 5.323, 15.096], [3.383, 3.893, 18.818], [3.672, 1.987, 14.891], [3.27, 0.27, 17.001], [0.835, 5.311, 17.133], [2.474, 3.479, 14.699], [10.298, 7.441, 14.439], [9.959, 8.586, 15.936], [6.068, 5.551, 17.079], [4.712, 9.033, 19.028], [7.362, 9.034, 18.795]]}, "structure_after_r2SCAN": {"cell_angstrom": [10.5, 10.5, 30.0], "elements": "O O Si O O O O O O O Si O O O Si Si O O Si Si O O Si Si O O Si O Si Si O Si Si Si Si Si O Si Si O Si O Si O O O O O Si O O O O O O Si O O O O O O O Si O O Si O O O O O O Hf Hf Hf O O O Hf O O O O O Hf O O O Hf Hf Hf O O O Hf O O O O O Hf O O O O O O O Hf O O O O Hf O Hf O O Hf Hf O O O Hf O O O O O Hf O Hf Hf Hf Hf O Hf O O O Hf O Hf O Zr O O O Zr O Zr O O O O O O O Zr O O Zr Zr O Ta Ta O O", "tags": "1010001011010010111101101000001110001111111110101111000010000010000101112211222121112211111212222121121221212212111112122111222222211112111222211111111111111111111111111", "positions_angstrom": [[8.432, 8.888, 10.28], [10.096, 2.97, 6.382], [1.092, 9.724, 11.51], [10.276, 7.886, 8.505], [8.275, 9.634, 7.862], [0.673, 5.413, 7.623], [8.194, 4.534, 10.775], [6.567, 9.819, 5.717], [1.21, 6.659, 10.093], [0.893, 0.614, 12.293], [7.968, 6.648, 6.731], [6.968, 0.513, 14.777], [10.433, 0.871, 7.926], [6.603, 4.826, 8.723], [6.28, 7.491, 12.09], [10.237, 1.318, 6.372], [3.793, 4.413, 13.329], [9.43, 1.475, 13.926], [8.359, 0.265, 13.98], [1.581, 5.557, 11.167], [8.426, 7.992, 5.875], [3.608, 2.577, 11.509], [4.084, 4.107, 11.764], [3.906, 7.888, 8.281], [4.106, 0.3, 10.487], [9.047, 0.356, 5.747], [1.273, 0.52, 8.757], [5.052, 3.951, 6.901], [8.095, 9.594, 6.249], [8.754, 8.41, 8.813], [5.599, 4.224, 11.213], [4.021, 9.292, 11.052], [3.507, 1.756, 10.136], [2.573, 0.771, 6.217], [4.541, 2.48, 7.352], [5.128, 10.182, 6.382], [10.374, 8.754, 12.0], [10.532, 1.907, 12.774], [8.765, 8.922, 11.845], [5.61, 6.732, 13.332], [6.707, 5.043, 10.339], [7.586, 4.192, 16.852], [1.54, 6.668, 14.136], [3.079, 5.029, 10.876], [1.552, 6.221, 12.616], [2.347, 10.496, 7.653], [8.832, 9.404, 14.8], [4.578, 6.407, 8.132], [9.585, 3.745, 10.452], [0.415, 4.482, 10.981], [6.414, 6.591, 10.749], [9.7, 2.428, 11.433], [7.896, 7.128, 8.3], [5.435, 1.147, 7.064], [3.135, 2.264, 6.556], [9.962, 4.317, 7.344], [8.23, 10.335, 12.424], [4.354, 2.448, 8.958], [2.32, 7.533, 8.042], [6.473, 6.124, 6.374], [8.878, 5.3, 6.621], [1.109, 0.936, 5.536], [4.045, 8.324, 9.792], [0.96, 6.769, 8.517], [9.624, 3.639, 8.791], [4.681, 8.892, 7.267], [5.628, 5.337, 7.524], [1.967, 1.736, 9.586], [3.78, 10.468, 5.458], [7.819, 7.811, 12.533], [1.109, 2.865, 13.532], [0.956, 9.922, 9.9], [6.433, 5.723, 22.536], [7.688, 2.221, 24.117], [8.927, 3.823, 18.411], [6.57, 2.262, 20.311], [9.156, 5.725, 22.722], [6.434, 2.222, 22.535], [6.396, 0.472, 24.492], [3.927, 7.443, 19.181], [6.394, 7.478, 24.492], [2.469, 0.666, 20.092], [10.507, 5.873, 18.884], [7.814, 3.979, 20.305], [1.141, 3.974, 24.484], [10.272, 7.474, 23.01], [2.645, 5.777, 18.824], [10.443, 9.233, 19.024], [7.762, 0.488, 20.585], [4.154, 0.32, 18.962], [9.174, 0.511, 19.064], [7.69, 9.22, 24.117], [1.206, 7.531, 16.838], [3.908, 2.224, 22.732], [6.436, 9.218, 22.534], [10.271, 3.973, 23.009], [1.142, 0.473, 24.484], [7.799, 7.473, 20.689], [9.158, 9.222, 22.724], [5.302, 4.031, 20.837], [6.655, 7.449, 16.195], [5.02, 7.476, 23.022], [9.17, 10.512, 17.065], [8.838, 7.472, 24.54], [3.583, 3.974, 24.544], [5.26, 0.487, 20.817], [6.395, 3.976, 24.492], [2.52, 3.633, 20.044], [8.835, 3.974, 24.536], [2.433, 9.222, 24.117], [10.629, 4.039, 20.931], [1.141, 7.473, 24.484], [7.827, 2.104, 18.647], [10.339, 2.227, 18.912], [5.081, 0.637, 15.619], [5.17, 5.297, 15.933], [1.116, 2.252, 20.45], [1.184, 5.718, 22.528], [7.862, 5.956, 18.663], [2.434, 5.721, 24.116], [7.69, 5.724, 24.117], [2.5, 7.52, 20.642], [6.114, 0.241, 17.294], [4.951, 2.263, 18.866], [10.271, 0.474, 23.011], [3.906, 9.226, 22.731], [3.582, 0.474, 24.546], [3.907, 5.725, 22.73], [1.181, 2.221, 22.53], [8.837, 0.472, 24.539], [5.022, 0.474, 23.023], [10.514, 0.463, 20.878], [9.218, 7.535, 19.19], [1.393, 9.289, 20.362], [6.646, 9.23, 20.466], [5.022, 3.976, 23.02], [3.98, 7.424, 17.088], [6.661, 5.666, 20.457], [5.234, 7.285, 20.833], [1.183, 9.219, 22.529], [9.154, 2.223, 22.723], [2.435, 2.223, 24.116], [3.58, 7.474, 24.545], [1.281, 5.749, 20.445], [4.574, 9.274, 15.22], [2.806, 9.02, 16.517], [10.325, 4.184, 17.019], [1.161, 9.911, 15.764], [2.718, 9.097, 18.685], [7.541, 9.475, 16.714], [9.08, 7.81, 17.072], [4.786, 7.133, 15.065], [5.347, 8.84, 11.881], [2.814, 7.576, 14.577], [2.803, 3.876, 16.962], [10.514, 7.44, 20.879], [2.588, 9.147, 11.839], [5.358, 5.596, 18.67], [1.645, 5.338, 15.081], [3.887, 3.982, 18.681], [3.989, 2.062, 14.854], [3.544, 0.406, 17.03], [1.29, 5.408, 17.147], [2.663, 3.455, 14.649], [10.644, 7.433, 14.433], [10.333, 8.618, 15.878], [6.594, 5.718, 17.066], [5.192, 9.078, 19.077], [7.843, 9.17, 18.801]]}, "run_times": ["melt and quench of 2 cells with the learned potential PET-MAD, 64 runs (169 atoms): 3,575 to 5,745 s each on 4 vCPUs (AMD EPYC).", "r²SCAN relaxation, 128 runs (169 atoms): 101 to 1,097 s each on 16 vCPUs (AMD EPYC, Intel Xeon).", "HSE06 single point, 4 runs (169 atoms): 649 to 826 s each on 16 vCPUs (AMD EPYC, Intel Xeon)."]}